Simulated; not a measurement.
{"step": "N2O* → N2* + O*", "covered_by": "(MeCp)*, 3 in the cell, or 1.9 a nm²", "abbreviations": {"MeCp": "methylcyclopentadienyl, C6H7"}, "face": "Ru(0001)", "about": "Part of a network of reactions for the thermal atomic layer deposition of Ru on itself. The slab was cut from the crystal at rev-vdW-DF2's lattice (a = 2.711, c = 4.276 Å), and is 6.4 Å thick, with its lowest 50% of atoms held. In rev-vdW-DF2's tests of this slab with Cl, CO and an adatom, a finer k-mesh than the energies' moved an energy of adsorption by up to 0.01 eV (0.5%), a wider cell (where the site was the same) by 0.01 eV (0.6%), and more held layers by 0.07 eV (3.3%), where the percentages are of those energies' mean size.", "method": "Plane-wave PAW DFT in our DFT code. rev-vdW-DF2 made the structures and vibrations, from starts that learned potentials proposed, and r²SCAN+rVV10, optB88-vdW and RPBE are single points on those structures. optB88-vdW is close kin to rev-vdW-DF2, so their agreement shows little. RPBE has no dispersion, so it binds large fragments too weakly, to the slab and to each other. A star marks what is adsorbed. Energies are electronic, with no zero-point energy unless they say so. PET-MAD ran with D3 dispersion. The slab is Ru100, with its lowest 50 atoms held, in a cell of 1.59 nm² by 22.5 Å, with a dipole correction. Its k-mesh is 2×2 shifted for structures and 3×3 shifted for energies, which are extrapolated from a Gaussian smearing of 0.2 eV. Each energy had a search for lower electronic states. rev-vdW-DF2's also tested for a magnet, and the other methods have spin only where it found one. In a bond or a structure the slab's atoms are marked (s) and the layer's (l), and z is from the slab's highest atom under the layer alone. Atoms count as bonded within 1.22 times the sum of their covalent radii plus 0.1 Å, and hollows of different stacking aren't told apart. Wavenumbers are with the slab held still, so by the reduced mass the stretch of a bond to one of its atoms is too low, by up to about half where that atom is much the lighter. The layer is held still too, so the stretch of a heavy atom's bond to one of its light atoms can be several times too low. The layer's copies are spectators, and whatever the equation names is added to them. Every structure has that same count, which stay whole on the slab but are arranged anew, and its energy is taken against the layer alone, as its own search arranged it, which needn't be the lowest way. What is added can squeeze the spectators into the rest of a small cell, which can cost more than on a wide face at this coverage. Only a metal atom that is added, bare or in a complex, may bond to spectators, and not if one of its ligands is their like. Any other bond to one counts as another species, and so as another step. Whether such a layer would form, or last at a process's temperature, isn't tested here. Each reactant and product is at its lowest found, in a cell of its own with the whole layer. But N2O* was sought by landing the free molecule, so a lower form may lie behind a barrier. A path may pass through such a form, and the values still count from the given one.", "the_layer_alone_in_rev-vdW-DF2": {"copies_by_their_bonds": {"C to 1 Ru (×5)": 2, "C to 1 Ru (×4); C to 2 Ru": 1}}, "search": "The learned potential PET-MAD began 18 scans and 40 guesses with the bonds half made, tried tops in 112 further arrangements of the spectators, and refined the lowest. DFT tried 3 of its lowest paths, and a lower one may exist. Moves between sites, of the spectators too, are taken to be faster than the step.", "known_errors": ["Against 15 barriers of small molecules on Ru, Rh, Ir and NiAl, derived from measurements (three are those of functionals that match molecular beams, one of them RPBE), the mean absolute error was 0.41 eV (46% of the mean size) in rev-vdW-DF2, 0.50 (55%) in r²SCAN+rVV10, 0.35 (39%) in optB88-vdW and 0.16 (18%) in RPBE. On average rev-vdW-DF2 put the 7 from the gas 0.56 eV (77%) too low, the 5 splittings on the surface 0.29 eV (31%) too low and the 3 recombinations 0.28 eV (22%) too high. In rev-vdW-DF2, 29 differences between them of over 0.2 eV (0.87 on average) were 58% off, and 86% had the right sign. So rev-vdW-DF2 missed our pass mark (0.2 eV and 25%, with differences under 50% off and 85% right in sign). RPBE met it. Trends between faces are barely tested. No measured case had a halogen, a precursor or a large ligand, or was on Mo or a silicide.", "That check is of clean faces. Among spectators only two values were checked, water's binding among O on Ru and CO's barrier to burning among O on Rh (with 0.44 of a layer, against the measured 0.5), and the mean absolute error was 0.18 eV (20% of the mean size) in rev-vdW-DF2, 0.33 (37%) in r²SCAN+rVV10, 0.18 (21%) in optB88-vdW and 0.27 (30%) in RPBE. These are too few for a pass.", "A lower arrangement may exist. A fragment that is no step's reactant has seldom had such a start.", "Of 161 random states and tops on covered faces, a search twice as long from another seed found one lower by over 0.1 eV for 29 (18%), by 1.12 eV at most, and only a higher one for 25. It found one for 1 of the 2 that had none.", "In 14 random cases with no spin in the narrower cells, VASP's r²SCAN+rVV10 gave the saddles' heights over their two ends within 0.008 eV of this program's on average (1.0% of their mean size), and 0.04 eV at worst."], "outcome": "The top is a saddle that was converged on DFT's forces, with a negative curvature along its mode. DFT relaxations from its two sides gave the structures before and after it. Those could stop at 0.05 eV/Å, so either may be a shelf and no true minimum.", "top_above_the_reactants_eV": {"covered": {"rev-vdW-DF2": 0.17, "r²SCAN+rVV10": 0.21, "optB88-vdW": 0.12, "RPBE": 0.13, "range": "0.09 eV, 57% of their mean size (0.09 eV without RPBE)"}}, "top_above_the_free_molecule_eV": {"covered": {"rev-vdW-DF2": -1.23, "r²SCAN+rVV10": -1.39, "optB88-vdW": -1.28, "RPBE": -0.09, "range": "1.30 eV, 130% of their mean size (0.16 eV without RPBE)", "signs": "agree"}, "clean": {"rev-vdW-DF2": -1.21, "r²SCAN+rVV10": -1.44, "optB88-vdW": -1.17, "RPBE": -0.12}}, "top_above_the_products_eV": {"covered": {"rev-vdW-DF2": 2.9, "r²SCAN+rVV10": 3.1, "optB88-vdW": 2.96, "RPBE": 3.04, "range": "0.20 eV, 7% of their mean size (0.20 eV without RPBE)"}, "clean": {"rev-vdW-DF2": 2.87, "r²SCAN+rVV10": 3.02, "optB88-vdW": 2.99, "RPBE": 3.12}}, "reaction_energy_eV": {"covered": {"rev-vdW-DF2": -2.73, "r²SCAN+rVV10": -2.89, "optB88-vdW": -2.84, "RPBE": -2.9, "range": "0.17 eV, 6% of their mean size (0.16 eV without RPBE)", "signs": "agree"}}, "rise_of_the_top_from_the_clean_face_eV": {"rev-vdW-DF2": -0.03, "r²SCAN+rVV10": 0.05, "optB88-vdW": -0.11, "RPBE": 0.03, "range": "0.16 eV, of values near zero (0.16 eV without RPBE)", "signs": "differ"}, "entrance": "PET-MAD pressed the molecule through the layer onto the slab and lifted it off in several ways, and DFT relaxed only the highest point of the lowest one or two, with the height of its centre held and springs that keep its bonds from stretching far, which can raise it. A point whose layer then moved by over 0.8 Å is passed over, so the easiest way in may be lower. It lay 5.5 Å from the slab, and at -0.04 eV against the free molecule in rev-vdW-DF2. So no clear barrier over the gas was seen, but the potential may hide one further in.", "rates": {"about": "By transition-state theory, at kT/h over the highest in free energy of the top and the two sides, with no tunnelling, diffusion or count of equivalent paths. Where two fragments meet, a constant is per site, and is to be multiplied by both coverages. The adsorbate's atoms vibrate harmonically on a rigid slab, with imaginary modes and those under 50 cm⁻¹ raised to that, which understates the entropy of what is loosely bound. They leave out the layer's own vibrations and the entropy of its arrangements.", "°C": [200, 300, 400], "forward": {"rev-vdW-DF2_zero_point_change_to_the_top_eV": -0.03, "rev-vdW-DF2_prefactor_over_the_top_at_300_°C_per_s": "1.1e+13", "log10_rate_constant_per_s": {"rev-vdW-DF2": [11.5, 11.8, 12.1], "r²SCAN+rVV10": [11.1, 11.4, 11.7], "optB88-vdW": [12.1, 12.3, 12.4], "RPBE": [11.9, 12.1, 12.3], "range": [1.0, 0.9, 0.7], "range_without_RPBE": [1.0, 0.9, 0.7]}}, "backward": {"rev-vdW-DF2_zero_point_change_to_the_top_eV": -0.06, "rev-vdW-DF2_prefactor_over_the_top_at_300_°C_per_s": "3.5e+12", "log10_rate_constant_per_s": {"rev-vdW-DF2": [-17.7, -12.4, -8.6], "r²SCAN+rVV10": [-19.8, -14.2, -10.2], "optB88-vdW": [-18.3, -12.9, -9.1], "RPBE": [-19.1, -13.6, -9.7], "range": [2.1, 1.8, 1.6], "range_without_RPBE": [2.1, 1.8, 1.6]}}, "from_the_gas": {"about": "Of an ideal gas that is trapped at every collision, and then either leaves or takes this step, on 15 sites a nm². It assumes a free way to where the path begins, which may be a ready hole in the layer, so the real chance may be orders of magnitude lower.", "collisions_per_site_and_s_at_10_Pa": [12000.0, 11000.0, 10000.0], "log10_chance_per_collision_if_the_way_in_is_free": {"rev-vdW-DF2": [0.0, 0.0, 0.0], "r²SCAN+rVV10": [0.0, 0.0, 0.0], "optB88-vdW": [0.0, 0.0, 0.0], "RPBE": [-2.3, -2.4, -2.5], "range": [2.3, 2.4, 2.5], "range_without_RPBE": [0.0, 0.0, 0.0]}}}, "in_rev-vdW-DF2": {"apart": {"N2O*": "N to 3 Ru; N to 1 Ru; O to 1 Ru", "N2*": "N to 1 Ru", "O*": "O to 3 Ru"}, "along_the_path": {"before": {"eV_against_the_top_on_the_structures_mesh": -0.14, "parting_N2–O3_Å": 1.39, "bonded": "N to 3 Ru; N to 1 Ru; O to 1 Ru"}, "top": {"eV_against_the_top_on_the_structures_mesh": 0.0, "parting_N2–O3_Å": 1.69, "bonded": "N to 3 Ru; N to 1 Ru; O to 1 Ru"}, "after": {"eV_against_the_top_on_the_structures_mesh": -1.84, "parting_N2–O3_Å": 3.57, "bonded": "N to 3 Ru; N to 1 Ru; O to 3 Ru"}}, "at_the_top": {"bonds_to_the_slab_Å": {"N1–Ru(s)": [2.03, 2.11, 2.14], "N2–Ru(s)": [2.15], "O3–Ru(s)": [1.93]}, "own_bonds_Å": {"N1–N2": 1.28, "N2–O3": 1.69}, "bader_charge_e": -1.32, "bader_charges_e": {"N1": -0.58, "N2": -0.1, "O3": -0.64}, "work_function_eV": {"the_layer_alone": 3.84, "with_it": 4.0}, "wavenumbers_cm-1": "439i 96 201 271 380 390 505 581 1118", "to_the_nearest_spectators_Å": ["O3–H(l) 2.30", "O3–H(l) 2.80", "N2–H(l) 3.03"], "structure_Å": "N1 0.00 0.00 1.24; N2 1.06 -0.29 1.90; O3 2.07 1.06 1.82; Ru(s) -1.45 -0.94 -0.04; Ru(s) 1.30 -0.95 -0.13; Ru(s) -0.13 1.53 -0.09; Ru(s) 2.59 1.36 -0.01; H(l) 3.08 3.02 2.45; H(l) 4.76 0.74 2.56; H(l) 2.87 -2.64 2.51"}}, "notes": ["Some of the clean face's values are from a cell of another width."], "run_times": ["a search for a fragment's layers with the learned potential PET-MAD (217 atoms): 6,153 s on 16 vCPUs (AMD EPYC).", "anneals by molecular dynamics, and relaxations with a learned potential, and not DFT (139 atoms): 61 s on one shared H100.", "relaxations with a learned potential, and not DFT (139 atoms): 2 s on one shared H100.", "rev-vdW-DF2 relaxation of a slab in our DFT code, 4 runs (139 atoms): 289 to 749 s each on 16 vCPUs (AMD EPYC).", "rev-vdW-DF2 single point on a slab in our DFT code, with a search for lower electronic states, 4 runs (139 to 142 atoms): 71 to 1,580 s each on 16 vCPUs (AMD EPYC, Intel Xeon).", "a search for a fragment's poses with the learned potential PET-MAD (103 atoms): 631 s on 16 vCPUs (AMD EPYC).", "a search for a step's saddles with the learned potential PET-MAD, 2 runs (103 to 142 atoms): 1,163 to 3,522 s each on 16 vCPUs (Intel Xeon).", "a search for a fragment's poses among spectators with the learned potential PET-MAD (142 atoms): 943 s on 16 vCPUs (AMD EPYC).", "rev-vdW-DF2 search for a saddle and its ends in our DFT code, with the learned potential PET-MAD choosing the steps (142 atoms): 8,394 s on 16 vCPUs (Intel Xeon).", "r²SCAN+rVV10 single point on a slab in our DFT code, with a search for lower electronic states, 2 runs (139 to 142 atoms): 377 to 399 s each on 16 vCPUs (AMD EPYC).", "optB88-vdW single point on a slab in our DFT code, with a search for lower electronic states, 2 runs (139 to 142 atoms): 106 to 137 s each on 16 vCPUs (AMD EPYC, Intel Xeon).", "RPBE single point on a slab in our DFT code, with a search for lower electronic states, 2 runs (139 to 142 atoms): 64 to 114 s each on 16 vCPUs (AMD EPYC).", "rev-vdW-DF2 force constants of an adsorbate by finite differences in our DFT code (142 atoms): 858 s on 16 vCPUs (Intel Xeon)."]}